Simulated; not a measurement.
{"formula": "Ag4In3Sn", "space_group": "Pmm2", "property": "Bader charges", "method": {"name": "r²SCAN, with Bader's analysis of the density", "program": "our DFT code", "known_error": "In our tests on over 100 crystals, our DFT code's and VASP's mean charges of an element differed by 0.01 e in the median, and by about 0.3 e at most, in perchlorates, where our DFT code's match a calculation with all the electrons."}, "notes": ["Sites are numbered by element in the order of the structure's list, and are given only where an element's atoms differ by 0.05 e or more.", "A Bader charge is not an oxidation state: in a salt it's usually smaller, and in an alloy it also counts how the atoms share the space.", "Our own script averages the atoms' charges, and gives any maximum of the density on a bond between two like atoms of a non-metal or metalloid to those atoms.", "Electrons between the atoms, as in an electride, count as an atom's unless the density has a maximum there.", "The values leave out spin–orbit coupling.", "The remaining notes are on the crystal's structure and ground state.", "r²SCAN puts grey tin, the reference for Sn, about 0.1 eV per atom too far below white tin, the metal (against the real difference in Mehl et al., arXiv:2010.07168). So a metal's formation energy can be about 0.1 eV too high for each Sn atom, as our fit to measured intermetallics also finds, with a wide scatter. That changes its energy above the hull only where elemental Sn is a competing phase."], "values": {"mean_charges_e": {"Ag": -0.34, "In": 0.37, "Sn": 0.25}, "charges_of_unlike_sites_e": {"Ag1": -0.31, "Ag2": -0.34, "Ag3": -0.37, "Ag4": -0.33}, "mean_basin_volumes_Å3": {"Ag": 20.5, "In": 21.7, "Sn": 23.7}}, "structure": {"cell": {"a": 3.546, "b": 4.53, "c": 10.615}, "sites": [["Ag", "1a", 0, 0, 0], ["Ag", "1b", 0, 0.5, 0.1635], ["Ag", "1c", 0.5, 0, 0.5009], ["Ag", "1d", 0.5, 0.5, 0.6611], ["In", "1a", 0, 0, 0.7301], ["In", "1b", 0, 0.5, 0.4299], ["In", "1c", 0.5, 0, 0.2345], ["Sn", "1d", 0.5, 0.5, 0.9299]], "relaxed_in": "r²SCAN", "starting_structure": "a guess, made by putting other elements into another crystal's structure, and relaxing or resizing it with learned potentials"}, "ground_state": {"method": "r²SCAN", "program": "our DFT code", "energy_above_hull_meV_per_atom": 68, "magnetic_order": "none"}, "run_times": {"this_property": ["Our DFT code, r²SCAN single point with Bader charges (8 atoms, 528 k-points): 42 s on 4 vCPUs (AMD EPYC)."]}}